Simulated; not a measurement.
{"formula": "RbPdRu2O8", "space_group": "C2/m", "property": "orbital make-up of the electronic states", "method": {"name": "r²SCAN, with Löwdin's projections of the states", "program": "our DFT code", "known_error": "In our tests on 61 crystals, our DFT code and VASP agreed within 0.05 eV on a centre and 1 point on a share nine times in ten, but another choice of orbitals often changes a share by 10 to 60% of itself, and typically moves a centre by 0.1 eV, or by 0.3 for an early metal's d and 0.7 for a metal's p."}, "notes": ["Our DFT code projects the states on free atoms' orbitals, made orthogonal by Löwdin's method, and our own script averages over energy, so counts and shares are approximate.", "A shell's centre is the mean energy of the middle 80% of its filled states, over all its element's atoms, and its marks are the means around their 10% and 90% points. Its count includes its share of the bonds, so a formally empty shell has one too.", "What a shell has below the lowest energy that is counted, as in the 2s bands of N, O and F, is left out, so its count can be short.", "Energies are from the valence-band top, and states are counted down to −12 eV, or −17 for Rb 4p. A shell may have gaps between its marks, so its centre is a mean and needn't be a level. Weight in a distant band can pull a mark far out, and the centre too.", "The shares of the highest filled and the lowest empty state are means over any states that are degenerate with them. Those within 0.3 eV can differ, since a flatter band nearby can outweigh that state.", "The rest of the states lies in shells that aren't named, such as most elements' outer s, or in no orbital, as between the atoms. Most metals' empty p shells aren't projected on, so their neighbours' counts and shares take in part of that weight.", "These states are calculated without spin–orbit coupling, which would split Rb 4p.", "The remaining notes are on the crystal's structure and ground state.", "r²SCAN can choose the wrong magnetic order, or give one to a crystal that really has none."], "caution": "The crystal's structure or ground state is in some doubt; see the notes after the results.", "structure": {"cell": {"a": 8.166, "b": 5.922, "c": 8.052, "beta": 101.93}, "sites": [["Rb", "2a", 0, 0, 0], ["Pd", "2c", 0, 0, 0.5], ["Ru", "4i", 0.407, 0, 0.7093], ["O", "4i", 0.2481, 0, 0.5183], ["O", "4i", 0.3209, 0, 0.8876], ["O", "8j", 0.0222, 0.2527, 0.693]], "relaxed_in": "r²SCAN", "starting_structure": "a calculated one from the Alexandria database"}, "values": {"filled_shells": {"Rb 4p": {"electrons_per_atom": 6.0, "centre_eV": -10.35, "lower_mark_eV": -10.4, "upper_mark_eV": -10.1}, "Pd 4d": {"electrons_per_atom": 8.2, "centre_eV": -3.25, "lower_mark_eV": -6.8, "upper_mark_eV": -1.1}, "Ru 4d": {"electrons_per_atom": 5.4, "centre_eV": -6.06, "lower_mark_eV": -7.5, "upper_mark_eV": -1.2}, "O 2p": {"electrons_per_atom": 4.7, "centre_eV": -4.51, "lower_mark_eV": -7.2, "upper_mark_eV": -2.0}}, "shares_within_0.3_eV_of_the_valence_band_top_percent": {"O 2p": 55, "Ru 4d": 34, "Pd 4d": 8, "the rest": 3}, "shares_within_0.3_eV_of_the_conduction_band_bottom_percent": {"O 2p": 46, "Ru 4d": 35, "Pd 4d": 13, "the rest": 6}, "shares_of_the_highest_filled_state_percent": {"O 2p": 56, "Ru 4d": 37, "Pd 4d": 4, "the rest": 3}, "shares_of_the_lowest_empty_state_percent": {"O 2p": 43, "Ru 4d": 26, "Pd 4d": 24, "the rest": 7}}, "ground_state": {"method": "r²SCAN", "program": "our DFT code", "energy_above_hull_meV_per_atom": 88, "magnetic_order": "antiferromagnetic"}, "notes_on_the_results": {"notes": ["The highest energy at which Rb 4p holds most of the states is −10.21 eV, and the next band begins 2.25 eV above that.", "The remaining notes are on the crystal's structure and ground state.", "Without a U, the gap in r²SCAN of a compound with moments on an open d shell can be several times too narrow.", "The ground state leaves out spin–orbit coupling, which is strong on Ru, and can change or remove the moments, and with them the order and any gap."]}, "run_times": {"this_property": ["Our DFT code, r²SCAN single point with density of states (24 atoms, 144 k-points, 700-point k-mesh for the density of states, spin-polarised): 6.0 min on 16 vCPUs (Intel Xeon)."]}}